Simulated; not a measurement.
{"formula": "Bi3SbSe6", "space_group": "P2_1/m", "property": "spin–orbit splittings at the band edges", "method": {"name": "r²SCAN with spin–orbit coupling", "program": "dft", "known_error": "In our tests on 11 semiconductors with no atom heavier than tellurium, r²SCAN's split-off energies were typically 5% under the measured ones (in Carrier and Wei, arXiv:cond-mat/0403409), while its gaps are usually too narrow, and its spin splittings have had only one test against measurement (Sakano et al., arXiv:1205.3005)."}, "notes": ["The bands, and so the gap, were made self-consistent with spin–orbit coupling, with no atom moved.", "The crystal has an inversion, which with time reversal keeps every level twofold, so no band's spins are split.", "Coordinates of k are in the reciprocal axes of the conventional cell.", "The remaining notes are on the crystal's structure and ground state.", "The ground state's band edges weren't searched for again with spin–orbit coupling, so its gap with that may be too wide. The ground state's two gaps alone don't show whether spin–orbit coupling has inverted the bands.", "Without spin–orbit coupling, the gap in r²SCAN+rVV10 of a compound of Pb, Bi or Po can be far wider than the real one, as it is in PbTe and Bi₂Te₃.", "With spin–orbit coupling a gap in r²SCAN+rVV10 is usually too narrow, unless the bands are inverted, so it needn't be nearer the real one than the gap without."], "caution": "Some of these results are doubtful; see the notes after them.", "values": {"r²SCAN_gap_without_the_coupling_eV": 0.92, "r²SCAN_gap_with_the_coupling_eV": 0.66, "valence_top_at": "near k = (0.48, 0.17, −0.38)", "conduction_bottom_at": "near k = (0.23, 0, −0.06)", "valence_spin_splitting_meV": 0, "valence_spin_splitting_coefficient_α_eV_Å": 0, "conduction_spin_splitting_meV": 0, "conduction_spin_splitting_coefficient_α_eV_Å": 0}, "structure": {"cell": {"a": 12.197, "b": 4.093, "c": 12.313, "beta": 107.94}, "sites": [["Bi", "2e", 0.0451, 0.25, 0.3364], ["Bi", "2e", 0.4246, 0.25, 0.8526], ["Bi", "2e", 0.6528, 0.25, 0.5692], ["Sb", "2e", 0.8157, 0.25, 0.0231], ["Se", "2e", 0.0349, 0.25, 0.8861], ["Se", "2e", 0.2344, 0.25, 0.2616], ["Se", "2e", 0.3906, 0.25, 0.0688], ["Se", "2e", 0.431, 0.25, 0.608], ["Se", "2e", 0.752, 0.25, 0.2088], ["Se", "2e", 0.8702, 0.25, 0.5069]], "relaxed_in": "r²SCAN+rVV10", "starting_structure": "a calculated one from the Alexandria database"}, "ground_state": {"method": "r²SCAN+rVV10", "program": "dft", "energy_above_hull_meV_per_atom": 24, "magnetic_order": "none"}, "notes_on_the_results": {"notes": ["In so narrow a gap the coupling may have inverted the bands, which this calculation doesn't check.", "Without the coupling, neither edge is a threefold level that lies clear of the other bands, so no split-off energy is given."]}, "run_times": {"this_property": ["r²SCAN single point (20 atoms, 18 k-points): 15 s on 4 vCPUs (AMD EPYC 9R14).", "r²SCAN single point (20 atoms, 81 k-points): 10 s on 16 vCPUs (AMD EPYC).", "r²SCAN single point with band energies, 3 runs (20 atoms, 18 k-points): from 15 s (bands at 51 k-points) to 32 s (bands at 48 k-points) on 16 vCPUs (AMD EPYC), summing to 68 s.", "r²SCAN single point with band energies (20 atoms, 18 k-points, bands at 15 k-points): 40 s on 4 vCPUs (Intel Xeon Platinum 8488C).", "r²SCAN+SOC single point with band energies (20 atoms, 18 k-points, with a search for the band edges over many further k-points): 38 s on 16 vCPUs (AMD EPYC).", "Together these used 35 vCPU-minutes."]}}